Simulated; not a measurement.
{"formula": "Zr6Pt7Ga16", "space_group": "Fm-3m", "property": "optical response and colour of a metal", "method": {"name": "r²SCAN", "program": "dft", "known_error": "In our tests on 21 metals, its reflectance near 633 nm missed the measured one by 4 percentage points in the median, but by 19 to 28 in copper, TiN and AuAl₂, and in an earlier test by 38 in VN."}, "notes": ["The spectrum is that of independent particles, without local fields or spin–orbit coupling. The free electrons' damping isn't calculated, but taken as 0.1 eV. The transitions between bands are smeared by 0.1 eV, and their lifetimes, which would smooth peaks and dips, are left out.", "A reflectance is a flat surface's at normal incidence, and the colour is that of its mirror reflection in daylight. They and ε are means over polarisations. The film is free-standing and has that mean ε, and the sunlight is AM1.5G. The sphere is far smaller than the wavelength, and a value for a range is a mean over photon energy. The dip is the lowest clear local minimum from 390 to 750 nm, and its place is only rough.", "The lowest plasmon is taken as the first energy at which ε₁ rises through zero with an ε₂ under 2, or under 5 if that zero is sharp. The strongest peak of energy loss can lie far higher. Over 8 eV ε₁ often grazes zero, so the plasmon can be many eV wide, and another zero could have counted. Its energy hasn't been tested against measurement."], "values": {"unscreened_plasma_energy_of_free_electrons_eV": 2.8, "lowest_plasmon_eV": 16.6, "interband_onset_eV": null, "reflectance_percent": {"450 nm": 51, "550 nm": 48, "633 nm": 54, "650 nm": 53}, "permittivity_at_633_nm": {"ε1": 6.8, "ε2": 25}, "dip_in_reflectance": {"wavelength_nm": 540, "reflectance_percent": 48}, "interband_ε2": {"0.5 eV": 34, "0.75 eV": 33, "1 eV": 37, "1.25 eV": 26, "1.5 eV": 22, "2 eV": 24, "3 eV": 20, "5 eV": 13}, "colour_CIELAB": {"L*": 76, "a*": 3, "b*": -2, "C*": 4}, "sunlight_absorbed_by_an_opaque_piece_percent": 47, "daylight_through_a_10_nm_film_percent": 21, "absorption_of_a_small_sphere_in_water_um2_per_um3": {"400 to 700 nm": 11, "700 to 1350 nm": 4.6}, "mean_interband_ε2_from_800_to_2500_nm": 30}, "structure": {"cell": {"a": 12.437}, "sites": [["Zr", "24e", 0.3013, 0, 0], ["Pt", "4a", 0, 0, 0], ["Pt", "24d", 0, 0.25, 0.25], ["Ga", "32f", 0.1227, 0.1227, 0.1227], ["Ga", "32f", 0.3459, 0.3459, 0.3459]], "relaxed_in": "r²SCAN", "starting_structure": "a calculated one from the Materials Project"}, "ground_state": {"method": "r²SCAN", "program": "dft", "energy_above_hull_meV_per_atom": 62, "magnetic_order": "none"}, "notes_on_the_results": {"notes": ["The mean ε₁ first rises through zero at 0.50 eV, but with an ε₂ of 40 that is too damped to count as a plasmon. The lowest zero that is sharp, or has little loss, is the plasmon at 16.60 eV.", "The mean ε₂ of the transitions between bands is already over 1 at 0.3 eV, the lowest energy that is looked at, so no onset is given. A clear window, in which it stays under 1 just above the plasmon, is looked for only where the plasmon lies under 5 eV.", "The absorption of a small sphere of it in water has no strong, clear peak between 0.5 and 5 eV, but rises to 40 μm² per μm³ by 5 eV. The sphere's plasmon needs ε₁ near −3.5 and a small ε₂."]}, "run_times": {"this_property": ["r²SCAN single point with independent-particle optics (29 atoms, 5×5×5 k-mesh, 412 bands, k·p interpolation between the k-points): 2.8 min on 4 vCPUs (AMD EPYC)."]}}